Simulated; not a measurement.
{"formula": "Cu2Mn3O8", "space_group": "C2/m", "property": "surface energy and band edges", "of": {"face": "(1 1 0)", "termination": "O, with O at 0.24 Å and Cu at 0.56 Å beneath it as cut"}, "method": {"name": "r²SCAN+U (U = 1.7 eV on Mn) on a slab, with HSE06 for the band edges that are marked so", "program": "dft", "known_error": "Magnets with a gap are untested, and on ten faces of other crystals ionisation energies were on average 0.8 eV too low in r²SCAN and 0.4 eV off in HSE06, and up to 1.7 and 1.1 too low. No slab in those tests had a U."}, "notes": ["The slab was started in the crystal's magnetic order, and no other was tried at the face.", "The moments are sizes, for each element's outermost atoms, however deep those lie. Each is within a sphere whose radius is about 0.4 of its atom's shortest bond, so a change in that bond at the face changes the value by that alone.", "The cut breaks 7.4 Cu–O (1.97 Å) and 7.4 Mn–O (1.84 Å) bonds per nm², for the two new faces together.", "With a U, the d or f electrons at a face may have several states, and no other was sought.", "The slab is bare and stoichiometric. A learned potential (PET-OMat) chose its cut and starting positions, from which r²SCAN+U relaxed it, with its middle held. A reconstruction may have been missed.", "The remaining notes are on the crystal's structure and ground state.", "r²SCAN binds monovalent Cu in oxides too weakly against divalent Cu and the metal, by about 0.1 eV for each Cu atom in our test against measurement. So it makes Cu₂O unstable against CuO and Cu, though the real one is stable.", "r²SCAN+U can choose the wrong magnetic order, or give one to a crystal that really has none."], "caution": "The crystal's structure or ground state is in some doubt; see the notes after the results.", "structure": {"cell": {"a": 9.601, "b": 5.635, "c": 4.934, "beta": 100.83}, "sites": [["Cu", "4i", 0.2825, 0, 0.9329], ["Mn", "2a", 0, 0, 0], ["Mn", "4h", 0, 0.258, 0.5], ["O", "4i", 0.1006, 0, 0.362], ["O", "4i", 0.3973, 0, 0.6157], ["O", "8j", 0.1193, 0.2283, 0.8639]], "relaxed_in": "r²SCAN+U (U = 1.7 eV on Mn)", "starting_structure": "a measured one from the Crystallography Open Database", "slab": {"atoms": 130, "thickness_A": 24.2, "surface_cell": {"a": 4.93, "b": 11.13, "gamma": 80.7}}}, "values": {"surface_energy_J_per_m2": 1.23, "ionisation_energy_eV": 6.79, "electron_affinity_eV": 6.02, "ionisation_energy_hse06_eV": 8.01, "electron_affinity_hse06_eV": 5.14, "gap_at_face_eV": 0.77, "tensile_surface_stress_averaged_over_directions_N_per_m": 1.1, "outer_atoms_move_out_from_slab_middle_A": {"O": 0.1}, "moment_within_spheres_of_topmost_atoms_μB": {"Cu": 0.61, "Mn": 2.5}, "their_moment_within_spheres_in_the_crystal_μB": {"Cu": 0.66, "Mn": 2.58}}, "ground_state": {"method": "r²SCAN+U", "program": "dft", "energy_above_hull_meV_per_atom": 12, "magnetic_order": "antiferromagnetic"}, "notes_on_the_results": {"notes": ["The remaining notes are on the crystal's structure and ground state.", "In rougher runs, whose k-points may differ, another magnetic order has nearly the lowest one's energy, and a gap in r²SCAN+U that is about 0.5 eV narrower.", "The crystal has moments on Cu, which has no U, and in our tests on such compounds the gap in r²SCAN+U was typically a third of HSE06's."]}, "run_times": {"this_property": ["The learned potential PET-OMat, first guess at the structure, which DFT may not use (26 atoms): 8 s on 4 vCPUs (Intel Xeon).", "The learned potential PET-OMat, screening and relaxations of candidate slabs, 5 runs: from 11 s (at most 96 atoms) to 4.2 min (at most 198 atoms, 7 faces) on 16 vCPUs (Intel Xeon), summing to 10 min.", "r²SCAN+U relaxation in a fixed cell, 6 runs (spin-polarised, cell with vacuum): from 90 s (52 atoms, 20 k-points, 5 steps) to 6.6 min (182 atoms, 6 k-points, 4 steps) on 16 vCPUs (AMD EPYC), summing to 22 min.", "r²SCAN+U single point, 11 runs (spin-polarised): from 15 s (26 atoms, 120 k-points) to 9.4 min (182 atoms, 12 k-points, cell with vacuum) on 16 vCPUs (AMD EPYC), summing to 28 min.", "r²SCAN+U single point with band energies, 4 runs (spin-polarised): from 10 s (26 atoms, 75 k-points, bands at 1 k-point) to 11 min (182 atoms, 12 k-points, bands at 17 k-points, cell with vacuum) on 16 vCPUs (AMD EPYC), summing to 23 min.", "r²SCAN+U single point with band energies (26 atoms, 30 k-points, bands at 1 k-point, spin-polarised): 17 s on 4 vCPUs (AMD EPYC).", "HSE06 single point with band energies (26 atoms, 30 k-points, bands at 4 k-points, spin-polarised): 61 s on 16 vCPUs (AMD EPYC).", "HSE06 single point (52 atoms, 12 k-points, spin-polarised, cell with vacuum): 77 min on 16 vCPUs (AMD EPYC).", "HSE06 single point (78 atoms, 8 k-points, spin-polarised, cell with vacuum): 2.0 h on 32 vCPUs (AMD EPYC).", "Together these used 107 vCPU-hours.", "These runs were for 3 cuts of its faces together."]}}